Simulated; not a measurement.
{"formula": "YbB6", "space_group": "Pm-3m", "property": "surface energy and work function", "of": {"face": "(1 1 1)", "termination": "3 B, with Yb at 0.48 Å beneath it as cut"}, "method": {"name": "r²SCAN on a slab", "program": "dft", "known_error": "In our r²SCAN tests, work functions were 0.2 eV too low on average and up to 0.7 (37 faces of 16 crystals), and five elements' mean surface energies within 21% of measurement; compounds' are untested."}, "notes": ["The surface stress is rough: in our test on one face of a metal, it went from 0.8 to 1.9 N/m with the mesh and the thickness.", "The cut breaks 41.0 Yb–B (3.02 Å) and 20.5 B–B (1.74 Å) bonds per nm², for the two new faces together.", "The slab is bare and stoichiometric. A learned potential (PET-OMat) chose its cut and starting positions, from which r²SCAN relaxed it. A reconstruction may have been missed, and no other thickness was tried.", "The values leave out spin–orbit coupling.", "The remaining notes are on the crystal's structure and ground state.", "r²SCAN binds trivalent Yb too weakly, by about 0.6 eV for each Yb atom beyond its usual error, and divalent YbCl₂ by 0.4, in our tests against measurement. It also puts Yb's filled 4f levels too high, which narrows the gap of a compound of divalent Yb or closes it."], "values": {"surface_energy_J_per_m2": 1.96, "work_function_eV": 4.67, "tensile_surface_stress_averaged_over_directions_N_per_m": 0.6, "outer_atoms_move_out_from_slab_middle_A": {"B": -0.16}}, "measured": ["Measured on YbB6 (Pm-3m): work function 3.13 eV (thermionic emission).", "Measured on YbB6 (Pm-3m): work function 3.13 eV (thermionic)."], "structure": {"cell": {"a": 4.111}, "sites": [["Yb", "1a", 0, 0, 0], ["B", "6f", 0.2006, 0.5, 0.5]], "relaxed_in": "r²SCAN", "starting_structure": "a calculated one from the Materials Project", "slab": {"atoms": 35, "thickness_A": 11.9, "surface_cell": {"a": 5.81, "b": 5.81, "gamma": 60.0}}}, "ground_state": {"method": "r²SCAN", "program": "dft", "energy_above_hull_meV_per_atom": 0, "magnetic_order": "none"}, "notes_on_the_results": {"notes": ["The remaining notes are on the crystal's structure and ground state.", "Spin–orbit coupling takes the ground state's density of states at the Fermi level from 0.25 to 0.50 per eV per atom."]}, "run_times": {"this_property": ["The learned potential PET-OMat, first guess at the structure, which DFT may not use (7 atoms): 9 s on 4 vCPUs (AMD EPYC).", "The learned potential PET-OMat, screening and relaxations of candidate slabs, 3 runs (at most 112 atoms): from 91 s (1 face) to 6.3 min (7 faces) on 16 vCPUs, summing to 11 min.", "r²SCAN relaxation in a fixed cell, 4 runs (cell with vacuum): from 21 s (35 atoms, 49 k-points, 5 steps) to 47 s (56 atoms, 45 k-points, 7 steps) on 16 vCPUs (Intel Xeon), summing to 2.3 min.", "r²SCAN single point, 6 runs: from 17 s (14 atoms, 1,568 k-points) to 75 s (56 atoms, 98 k-points, cell with vacuum) on 16 vCPUs (Intel Xeon), summing to 3.6 min.", "r²SCAN single point, 2 runs (7 atoms): 27 s (2,800 k-points) and 57 s (3,220 k-points) on 4 vCPUs (Intel Xeon).", "Together these used 4.7 vCPU-hours.", "These runs were for 4 cuts of its faces together."]}}